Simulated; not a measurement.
{"formula": "CaFeB14", "space_group": "Imma", "property": "electric field gradients and quadrupole couplings", "method": {"name": "r²SCAN", "program": "dft", "known_error": "In our tests on 74 crystals, none a known magnet or with a U, 83 quadrupole couplings lay typically 10% from the measured ones, but small ones can be far off, and in four salts with nearly degenerate d orbitals Fe's Mössbauer splittings were mostly 1.6 to 3 times too large."}, "notes": ["The gradients are for atoms at rest. Vzz is the tensor's principal value of largest size. A coupling is the size of eQVzz/h, for the isotope's tabulated quadrupole moment Q (Stone, IAEA, INDC(NDS)-0833, 2021). A site's number counts its element's sites in the structure's order.", "The gradients are those of the magnetic state, whose order, uneven filling of the orbitals or slight distortion can give a site a gradient or an asymmetry that the structure's symmetry forbids. Where it makes a site's atoms differ, the largest is given. An NQR line leaves out the hyperfine field of that order, which would split it.", "The remaining notes are on the crystal's structure and ground state.", "r²SCAN puts the magnetic metals Cr, Fe and Co too low in energy beside many of their compounds, so one that has been made can seem unstable, most of all where that element is among its competing phases.", "In an intermetallic compound, boride, carbide or silicide of a transition metal, the gap in r²SCAN can be too wide as well as too narrow.", "r²SCAN can choose the wrong magnetic order, or give one to a crystal that really has none."], "values": {"sites": {"Ca": {"Vzz_1e21_V_per_m2": 3.37, "asymmetry": 0.42, "isotope": "43Ca", "quadrupole_coupling_size_MHz": 3.32, "highest_NQR_line_MHz": 0.699}, "Fe": {"Vzz_1e21_V_per_m2": 4.36, "asymmetry": 0.6}, "B1": {"Vzz_1e21_V_per_m2": -0.73, "asymmetry": 0.7, "Vzz_axis": "towards a neighbouring B", "isotope": "11B", "quadrupole_coupling_size_MHz": 0.721, "highest_NQR_line_MHz": 0.389}, "B2": {"Vzz_1e21_V_per_m2": 1.5, "asymmetry": 0.27, "Vzz_axis": "at 72° to its shortest bond (to B)", "isotope": "11B", "quadrupole_coupling_size_MHz": 1.47, "highest_NQR_line_MHz": 0.746}, "B3": {"Vzz_1e21_V_per_m2": -1.14, "asymmetry": 0.03, "Vzz_axis": "along b (towards a neighbouring B)", "isotope": "11B", "quadrupole_coupling_size_MHz": 1.12, "highest_NQR_line_MHz": 0.56}, "B4": {"Vzz_1e21_V_per_m2": -0.7, "asymmetry": 0.32, "Vzz_axis": "towards a neighbouring B", "isotope": "11B", "quadrupole_coupling_size_MHz": 0.689, "highest_NQR_line_MHz": 0.35}, "B5": {"Vzz_1e21_V_per_m2": -0.92, "asymmetry": 0.56, "Vzz_axis": "towards a neighbouring B", "isotope": "11B", "quadrupole_coupling_size_MHz": 0.906, "highest_NQR_line_MHz": 0.476}}}, "structure": {"cell": {"a": 5.861, "b": 10.522, "c": 8.281}, "sites": [["Ca", "4e", 0, 0.25, 0.64], ["Fe", "4c", 0.25, 0.25, 0.25], ["B", "8h", 0, 0.0876, 0.1671], ["B", "8h", 0, 0.1402, 0.3716], ["B", "8h", 0, 0.1659, 0.9664], ["B", "16j", 0.1597, 0.0584, 0.8384], ["B", "16j", 0.2481, 0.0792, 0.0453]], "relaxed_in": "r²SCAN", "starting_structure": "a calculated one from the Alexandria database"}, "ground_state": {"method": "r²SCAN", "program": "dft", "energy_above_hull_meV_per_atom": 53, "magnetic_order": "antiferromagnetic"}, "notes_on_the_results": {"notes": ["By Löwdin's projections, B2's p orbital along the axis of Vzz holds 0.73 electrons, and the two across it 0.95 each on average; B3's p orbital along the axis of Vzz holds 0.91 electrons, and the two across it 0.75 each on average; B5's p orbital along the axis of Vzz holds 0.88 electrons, and the two across it 0.75 each on average. These counts move charge from anions to cations, so they compare only between sites with like neighbours, and to about 0.03 electron. In our tests such counts followed large changes of a gradient, but not always those of about 10%."]}, "run_times": {"this_property": ["r²SCAN single point with electric field gradients (64 atoms, 80 k-points, spin-polarised): 2.0 min on 16 vCPUs (Intel Xeon).", "r²SCAN single point (64 atoms, 80 k-points, spin-polarised): 69 s on 16 vCPUs (AMD EPYC).", "Together these used 50 vCPU-minutes."]}}